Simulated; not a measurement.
{"formula": "CsCr3O8", "space_group": "Pnma", "property": "effective masses", "method": {"name": "r²SCAN+U without spin–orbit coupling or phonons, as the bare bands' conductivity masses, averaged over each edge's carriers at 300 K", "program": "The DFT code and BoltzTraP2 26.3.1"}, "notes": ["A carrier's mass is the harmonic mean over directions.", "The distance to the next band is the least at one k-point, among the states within 0.1 eV of the edge.", "The moments are held in their order, which a real crystal may have lost at 300 K. Another order, even of nearly the same energy, can halve or double a heavy mass.", "Values are capped at 50 mₑ. A heavier mass is only rough, and the interpolation's noise can make it far too light.", "These masses can depend strongly on the U, and with the same U two codes differed by a quarter in one of our tests. Real carriers in such a crystal may hop as small polarons, which are left out.", "The remaining notes are on the crystal's structure and ground state.", "A real form can lie above another if it is made at high pressure or temperature. DFT can also misrank two forms, as r²SCAN puts rutile above anatase, and hcp Co above bcc.", "In our tests on oxides, the gap in r²SCAN with a U missed measured ones by 0.5 eV on average, and was about as often too wide as too narrow.", "r²SCAN+U can choose the wrong magnetic order, or give one to a crystal that really has none."], "caution": "Some of these results are doubtful; see the notes after them.", "structure": {"cell": {"a": 16.205, "b": 5.493, "c": 8.339}, "sites": [["Cs", "4c", 0.22, 0.25, 0.0115], ["Cr", "4c", 0.1083, 0.25, 0.5447], ["Cr", "4c", 0.4193, 0.25, 0.634], ["Cr", "4c", 0.4554, 0.25, 0.2398], ["O", "4c", 0.0165, 0.25, 0.4621], ["O", "4c", 0.1795, 0.25, 0.4131], ["O", "4c", 0.3344, 0.25, 0.7308], ["O", "4c", 0.3934, 0.25, 0.4401], ["O", "8d", 0.0279, -0.0021, 0.1758], ["O", "8d", 0.1198, 0.0008, 0.6581]], "relaxed_in": "r²SCAN+U (U = 1 eV on Cr)", "starting_structure": "a measured one from the Crystallography Open Database"}, "values": {"electron_mass_mₑ": 6.9, "electron_masses_by_direction_mₑ": {"along b": 2.3, "along c": "over 50", "along a": "over 50"}, "electron_density_of_states_mass_mₑ": 7.5, "effective_density_of_conduction_states_at_300_K_per_cm3": 5.1e+20, "distance_to_the_next_conduction_band_of_its_spin_eV": 0.0, "hole_mass_mₑ": 29, "hole_masses_by_direction_mₑ": {"along b": 10, "along a": "over 50", "along c": "over 50"}, "hole_density_of_states_mass_mₑ": 17, "effective_density_of_valence_states_at_300_K_per_cm3": 1.8e+21, "distance_to_the_next_valence_band_of_its_spin_eV": 0.0}, "ground_state": {"method": "r²SCAN+U", "program": "dft", "energy_above_hull_meV_per_atom": 6, "magnetic_order": "antiferromagnetic"}, "notes_on_the_results": {"notes": ["Electrons: 2.34 mₑ along b, 250 along c and 800 along a, with a harmonic mean of 6.93. Their density-of-states mass, with all bands and valleys, is 7.49 mₑ. Two bands of one spin meet at the edge, to within 5 meV.", "Holes: 9.96 mₑ along b, 400 along a and 960 along c, with a harmonic mean of 28.9. Their density-of-states mass, with all bands and valleys, is 17.0 mₑ. At the edge's own wavevector, the next band of its spin lies 0.01 eV lower. Among the states within 0.1 eV of the edge, that vertical distance falls to zero.", "The magnetic cell is twice as large as the crystal's primitive cell. That folds the bands, so the next band can be the same one, brought from another wavevector.", "The remaining notes are on the crystal's structure and ground state.", "The crystal lies 6 meV per atom above another structure of this formula, one built by analogy with a form of RbCr₃O₈, in space group C2/m."], "on_the_method": {"known_error": "We have no test on magnets or on bands as narrow as its electrons' and holes', whose masses depend strongly on the functional and the U, and whose real carriers often hop as small polarons."}}, "run_times": {"this_property": ["r²SCAN+U single point with band energies, 10 runs (96 atoms, 32 k-points, spin-polarised): from 2.0 min (bands at 2 k-points) to 10 min (bands at 125 k-points) on 16 vCPUs (AMD EPYC), summing to 75 min.", "BoltzTraP2, band interpolation and Boltzmann transport (96 atoms, 68 bands, 158 irreducible k-points): 6 s on 4 vCPUs (Intel Xeon).", "Together these used 20 vCPU-hours."]}}